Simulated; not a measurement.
{"formula": "Nb3Sb2Te5", "space_group": "I-43m", "property": "point defect", "of": {"defect": "Se on Te's site", "site": ["Te", "8c", 0.3368, 0.3368, 0.3368]}, "method": {"name": "r²SCAN supercell at one k-point, searched from several starting structures in PBEsol, corrected for its size, and set against HSE06's band edges", "program": "VASP 6.6.1, with our DFT code for the band edges and the permittivity, and pydefect 0.10.1 for the correction", "known_error": "This sort of defect wasn't checked systematically, but donors' levels deeper than 0.1 eV were 0.4 eV from measured ones on average, and anion vacancies' 0.6 eV; formation energies were 0.5 eV off for Schottky and Frenkel pairs, nearly all in halides, and a like calculation of neutral oxygen vacancies was 0.8 eV off."}, "caution": "Some of these results are doubtful; see the notes after them.", "structure": {"cell": {"a": 9.892}, "sites": [["Nb", "12e", 0.3429, 0, 0], ["Sb", "8c", 0.1659, 0.1659, 0.1659], ["Te", "8c", 0.3368, 0.3368, 0.3368], ["Te", "12d", 0.25, 0.5, 0]], "relaxed_in": "r²SCAN", "starting_structure": "a calculated one from the Materials Project"}, "values": {"host_band_gap_eV": 1.25, "stable_charges": [0], "transition_levels": [], "formation_energy_with_fermi_level_at_valence_band_top_eV": {"0": 0.48, "-2": 3.28}, "formation_energy_with_fermi_level_in_mid_gap_eV": 0.48, "growth_for_these_energies": {"favours_the_defect": "most", "chemical_potentials_from_elements_at_0_K_eV": {"Se": -1.1, "Te": -0.36}, "in_equilibrium_with": ["the phases into which the crystal would decompose, in its place", "elemental Sb", "solid Nb₃SbTe₆ (structure by analogy)", "solid Nb₅Se₈ (structure by analogy)"]}}, "ground_state": {"method": "r²SCAN", "program": "our DFT code", "energy_above_hull_meV_per_atom": 6, "magnetic_order": "none"}, "notes_on_the_results": {"notes": ["Charges from +2 to −2 were calculated, in a supercell of 60 atoms whose images lie 9.9 Å apart. There, at one mean-value k-point, away from Γ, VASP relaxed 14 defect structures with PBEsol, and then, with r²SCAN, the best at each charge that the defect held. A relaxation stops, often at its first step in the second functional, once it is predicted to gain under 4 meV more in the first or 8 meV in the second, and that gain is counted. One that runs out of steps may have up to 50 meV left. The size correction (after Kumagai and Oba) uses a static permittivity of 24. Of two sites it is on the one that is lowest at a charge of 0, by 0.04 eV in PBEsol. Its other charges were started only there, and on another site its levels may differ.", "Aligned by the mean electrostatic potential, HSE06's valence-band top lies 0.21 eV below r²SCAN's, and its conduction-band bottom 0.01 eV below r²SCAN's, whose gap is 1.05 eV with the supercell's settings. These values leave out spin–orbit coupling, which narrows the ground state's gap by 0.08 eV. Unless it is said below, a deep level stays put while those edges move, so its depth changes by that edge's shift.", "The defect is neutral at every Fermi level, with no level in the gap. No negative state was found to be stable in the gap (though the crossing (0/−2) lies only 0.15 eV inside the conduction band).", "At a charge of 0, it has 4 Sb at 2.82 to 3.25 Å and 3 Nb at 2.83 Å, where Te had 3 Nb at 2.89 Å and 4 Sb at 2.93 to 3.26 Å.", "These energies put the crystal 6 meV per atom above its competing phases of other formulas, which is within the functional's error, so it is taken as level with them, which narrows the chemical potentials' range or fixes them.", "At a charge of −2, where it isn't stable, the last carriers may be the band's own, which only so small a cell holds near the defect. An electron that might trap itself beside it wasn't sought. Only the nearest neighbours are listed, so longer bonds may be left out.", "The remaining notes are on the crystal's structure and ground state.", "Without spin–orbit coupling, a narrow gap in r²SCAN of a compound of Sb, Te, Hg or Tl can be too wide as well as too narrow."]}, "run_times": {"this_property": ["Our DFT code, HSE06 single point with band energies (20 atoms, 32 k-points, bands at 4 k-points): 3.6 min on 16 vCPUs (AMD EPYC).", "Our DFT code, r²SCAN single point with band energies (20 atoms, 4×4×4 k-mesh, bands at 4 k-points): 28 s on 4 vCPUs (AMD EPYC).", "Our DFT code, r²SCAN DFPT Γ-point phonons, permittivity and Born charges with their ground state (20 atoms, 4×4×4 k-mesh, further k-points of its own for the field's response): 3.5 min on 16 vCPUs (AMD EPYC).", "pydefect, finite-size charge corrections, 13 runs: 2 to 4 s each on 4 vCPUs, summing to 39 s.", "Its runs, timed or not, include those on the perfect crystal, and any on an element, but not those behind its hull of competing phases."]}}